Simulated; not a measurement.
{"material": "amorphous SiO₂/largely crystalline HfO₂ with an oxide layer of 75% Y and 25% La", "family": "dipole layers between amorphous silica and largely crystalline hafnia", "design": {"dopant": "Y", "codopant": "La", "share": 25}, "added_cations_1e14_per_cm2": {"La": 1.81, "Y": 5.44}, "method": "Learned potentials made this structure. NEP89 quenched the two films, and PET-MAD relaxed them, and then, with every mass set to 25 u, melted the middle of the stack at 5000 K, held it at 3200 K for 4.5 ps, cooled it to 1400 K in 9 ps and then to 100 K, and relaxed it. r²SCAN at 500 eV (PAW, Γ point, dipole correction) then relaxed it for up to 12 steps, towards 0.12 eV/Å. Atoms tagged 0 stayed where the potentials put them, and those tagged 2 moved as one body. The undoped stacks' and crystalline oxides' values were calculated beforehand in the DFT code, with the same PAW files. A threshold shift is the vacuum step of a blank, which is the same stack with a layer of HfO₂, less this stack's.", "check_against_measurements": "This method missed its check: for six elements, differences between mean shifts were 0.32 V off, where 0.25 was allowed and predicting no change gives 0.44. That supports a large change's direction, and not its size. The other quantities are unchecked. Measured with Y alone, in other stacks: −0.14 V for 0.1 nm of its oxide, and −0.22 V for 0.7 nm (Zheng et al., IEEE Transactions on Electron Devices, 2022).", "limits": "There is no silicon channel, gate metal or fixed charge, and the layer was put at the interface by hand. The potentials have no explicit long-range electrostatics. PET-MAD's energies favour large dipoles more than r²SCAN's do, so it probably exaggerates differences between layers. The slab's free faces can set its gap. The melt's height is fixed by an assumed volume for each oxide, which the added thickness mostly repeats.", "note": "This is one small glass. Its step scatters from glass to glass by 0.6 to 1.2 V, depending on the layer, so only the mean of many is a prediction. A state's shares are as the DFT code divides it among the atoms, and another division would give other shares.", "zero_of_the_shifts": "The blank only adds HfO₂ to HfO₂, which should shift nothing, yet its vacuum step lies 0.26 ± 0.05 V from that of the stack with no layer, for an unknown cause. So the zero of these shifts is unsure by about that much, and those from the blank were mostly more negative than the measured ones.", "threshold_shift_of_all_cells_V": {"mean": -0.357, "standard_error": 0.072, "cells": 128, "mean_from_the_stack_with_no_layer": -0.092}, "r2SCAN": {"vacuum_step_hafnia_less_silica_eV": -1.211, "slab_gap_eV": 4.098, "highest_filled_state_shares": {"Si": 0.01, "O": 0.93, "Hf": 0.02, "Y": 0.03, "La": 0.02}, "lowest_empty_state_shares": {"Si": 0.0, "O": 0.38, "Hf": 0.61, "Y": 0.0, "La": 0.0}, "threshold_shift_V": -0.162, "largest_force_left_eV_per_angstrom": 0.099, "dopants": {"La": {"effective_coordination_number": 5.44, "oxygen_bond_angstrom": 2.424, "share_of_its_oxygens_on_Si": 0.46, "share_of_its_oxygens_on_Hf": 0.62}, "Y": {"effective_coordination_number": 5.37, "oxygen_bond_angstrom": 2.286, "share_of_its_oxygens_on_Si": 0.58, "share_of_its_oxygens_on_Hf": 0.58}}, "Si_O_Si_bridges": 40, "oxygens_on_one_Si": 16, "O_O_bonds": 0}, "structure_from_the_learned_potentials": {"cell_angstrom": [10.5, 10.5, 29.0], "elements": "Si Si Si O Si O Si O O O O Si Si Si Si O O Si O Si Si O O Si O Si O O Si O O Si O Si O Si Si O Si Si Si O O O O O O O O Si O O O O Si O O O O O O O O O O O O O O O O O O Hf Hf O O O O O O O O O Hf O O O O O O O O Hf O O O Hf O Hf O O Hf O Hf Hf Hf O O O Hf O O Hf Hf O O Hf O O Hf Hf O O O Hf Hf O O Hf Hf O Hf O O O O Hf Hf O O Hf O O Y O Y Y O O O O O Y O O O Y La O Y La O O", "tags": "10111100011101110101110110100110100001000111000001010100100100000101011121111211211122212221211122121122112222222211222211212111121121211212122111111111111111111111", "positions_angstrom": [[3.204, 7.869, 12.477], [4.583, 10.281, 6.005], [4.508, 6.175, 10.367], [0.875, 0.517, 11.141], [9.55, 8.65, 11.889], [7.304, 3.628, 9.943], [7.96, 3.932, 8.391], [3.571, 0.845, 5.247], [2.392, 4.998, 7.509], [5.667, 4.023, 13.489], [5.75, 6.815, 9.552], [8.304, 7.001, 16.963], [2.43, 1.911, 5.764], [2.468, 0.109, 11.208], [5.664, 3.2, 9.986], [3.054, 0.706, 9.777], [4.439, 0.126, 7.608], [0.944, 5.59, 13.061], [9.932, 1.533, 7.263], [8.798, 6.03, 11.541], [9.775, 0.881, 11.129], [4.397, 6.873, 11.817], [4.771, 2.489, 8.786], [0.796, 0.218, 15.698], [4.774, 4.552, 10.449], [3.667, 1.329, 8.409], [3.121, 6.41, 9.603], [2.744, 3.464, 5.336], [8.448, 7.494, 6.562], [8.368, 7.509, 12.139], [3.856, 8.615, 13.725], [3.612, 7.319, 6.292], [0.099, 5.798, 14.463], [7.721, 10.218, 5.823], [0.664, 5.128, 5.643], [2.115, 6.365, 8.34], [6.062, 6.389, 8.03], [9.382, 2.201, 11.912], [2.249, 4.91, 5.884], [8.604, 1.15, 8.117], [9.87, 1.815, 5.659], [1.606, 4.145, 13.063], [10.106, 8.329, 10.368], [8.731, 6.145, 9.896], [9.361, 3.34, 5.322], [0.924, 1.578, 5.194], [7.606, 2.42, 7.932], [9.434, 7.773, 7.84], [8.337, 8.736, 5.521], [9.853, 7.179, 9.268], [4.711, 6.505, 7.17], [5.647, 2.276, 11.286], [7.852, 10.403, 7.436], [8.951, 10.143, 11.837], [9.651, 4.77, 6.066], [9.295, 4.494, 7.638], [0.67, 6.322, 8.984], [6.132, 10.405, 5.478], [3.072, 6.178, 5.236], [7.79, 5.04, 12.258], [4.128, 8.732, 5.706], [7.008, 7.414, 7.256], [8.808, 6.131, 5.731], [6.715, 4.896, 8.02], [2.352, 7.602, 7.302], [0.085, 8.476, 13.074], [8.712, 0.802, 5.08], [2.679, 8.978, 11.364], [2.51, 1.845, 7.391], [9.134, 0.924, 9.608], [9.237, 8.288, 17.247], [10.357, 5.733, 11.845], [8.585, 1.692, 23.847], [2.996, 6.936, 19.765], [8.305, 0.056, 19.801], [2.036, 5.129, 19.827], [7.023, 2.044, 16.952], [8.555, 3.442, 21.892], [3.834, 2.956, 14.721], [4.648, 1.523, 16.466], [0.9, 8.678, 23.92], [6.776, 10.046, 18.53], [6.866, 7.094, 17.749], [4.515, 5.28, 20.15], [4.709, 5.18, 22.376], [8.588, 8.684, 23.856], [8.552, 10.431, 21.9], [9.392, 0.192, 18.1], [5.829, 3.433, 22.08], [3.339, 1.684, 23.858], [8.558, 6.942, 21.891], [1.908, 2.755, 18.744], [0.585, 6.936, 22.091], [3.367, 3.56, 19.833], [7.04, 4.708, 19.136], [9.82, 4.964, 20.203], [3.34, 8.675, 23.847], [7.299, 6.933, 23.473], [9.699, 1.67, 20.268], [9.965, 5.188, 22.378], [5.727, 9.294, 16.025], [4.214, 6.976, 18.076], [7.293, 3.438, 23.473], [3.306, 6.913, 21.899], [5.562, 5.346, 18.095], [3.149, 10.216, 19.868], [9.965, 8.683, 22.389], [3.299, 10.437, 21.902], [3.3, 3.424, 21.893], [3.338, 5.171, 23.853], [9.965, 1.685, 22.385], [0.898, 1.686, 23.915], [0.895, 5.186, 23.91], [7.296, 10.435, 23.481], [5.408, 8.691, 17.842], [4.576, 3.469, 18.18], [0.577, 3.435, 22.094], [2.05, 10.431, 23.49], [6.149, 8.681, 23.904], [0.578, 10.433, 22.107], [5.577, 1.482, 18.303], [8.381, 3.536, 19.802], [6.144, 5.184, 23.902], [7.142, 1.824, 19.726], [8.585, 5.192, 23.843], [0.475, 5.117, 18.49], [5.836, 2.947, 15.355], [9.263, 5.711, 17.216], [4.224, 10.312, 18.199], [2.048, 6.927, 23.483], [0.365, 8.877, 18.542], [4.474, 8.615, 20.18], [4.708, 1.685, 22.382], [0.451, 1.704, 16.424], [6.146, 1.69, 23.906], [5.856, 4.936, 16.158], [9.607, 8.968, 20.131], [4.716, 8.679, 22.38], [0.209, 1.703, 18.493], [5.824, 10.434, 22.096], [1.465, 0.156, 18.834], [2.049, 3.431, 23.481], [5.831, 6.93, 22.082], [4.26, 1.629, 20.151], [9.815, 4.082, 15.735], [1.066, 9.328, 16.544], [2.643, 2.623, 16.404], [6.796, 5.714, 14.132], [1.263, 4.391, 16.762], [2.096, 6.751, 12.92], [8.122, 7.114, 15.337], [7.91, 3.751, 14.722], [9.594, 3.37, 18.133], [4.263, 0.087, 14.477], [6.391, 1.293, 14.246], [1.907, 8.603, 20.047], [9.907, 10.326, 14.957], [10.37, 7.944, 15.077], [3.61, 3.225, 12.515], [3.258, 0.832, 12.433], [7.434, 2.815, 12.538], [7.789, 0.095, 15.969], [1.144, 7.001, 18.331], [2.226, 0.655, 15.105]]}, "structure_after_r2SCAN": {"cell_angstrom": [10.5, 10.5, 29.0], "elements": "Si Si Si O Si O Si O O O O Si Si Si Si O O Si O Si Si O O Si O Si O O Si O O Si O Si O Si Si O Si Si Si O O O O O O O O Si O O O O Si O O O O O O O O O O O O O O O O O O Hf Hf O O O O O O O O O Hf O O O O O O O O Hf O O O Hf O Hf O O Hf O Hf Hf Hf O O O Hf O O Hf Hf O O Hf O O Hf Hf O O O Hf Hf O O Hf Hf O Hf O O O O Hf Hf O O Hf O O Y O Y Y O O O O O Y O O O Y La O Y La O O", "tags": "10111100011101110101110110100110100001000111000001010100100100000101011121111211211122212221211122121122112222222211222211212111121121211212122111111111111111111111", "positions_angstrom": [[3.103, 7.901, 12.442], [4.583, 10.281, 6.005], [4.497, 6.208, 10.368], [0.8, 0.539, 11.13], [9.503, 8.656, 11.852], [7.28, 3.625, 9.939], [7.96, 3.932, 8.391], [3.571, 0.845, 5.247], [2.392, 4.998, 7.509], [5.482, 4.086, 13.42], [5.741, 6.835, 9.55], [7.969, 7.152, 16.877], [2.43, 1.911, 5.764], [2.39, 0.135, 11.18], [5.639, 3.214, 9.993], [3.012, 0.73, 9.767], [4.439, 0.126, 7.608], [0.816, 5.652, 13.074], [9.932, 1.533, 7.263], [8.702, 6.042, 11.512], [9.698, 0.9, 11.144], [4.357, 6.93, 11.814], [4.771, 2.489, 8.786], [0.505, 0.36, 15.618], [4.749, 4.583, 10.434], [3.667, 1.329, 8.409], [3.105, 6.431, 9.609], [2.744, 3.464, 5.336], [8.448, 7.494, 6.562], [8.302, 7.535, 12.087], [3.676, 8.66, 13.718], [3.612, 7.319, 6.292], [-0.062, 5.948, 14.442], [7.721, 10.218, 5.823], [0.664, 5.128, 5.643], [2.115, 6.365, 8.34], [6.062, 6.389, 8.03], [9.278, 2.185, 11.973], [2.249, 4.91, 5.884], [8.604, 1.15, 8.117], [9.87, 1.815, 5.659], [1.434, 4.187, 13.17], [10.108, 8.303, 10.363], [8.693, 6.141, 9.864], [9.361, 3.34, 5.322], [0.924, 1.578, 5.194], [7.606, 2.42, 7.932], [9.434, 7.773, 7.84], [8.337, 8.736, 5.521], [9.845, 7.159, 9.262], [4.711, 6.505, 7.17], [5.569, 2.305, 11.297], [7.852, 10.403, 7.436], [8.87, 10.129, 11.768], [9.651, 4.77, 6.066], [9.295, 4.494, 7.638], [0.662, 6.3, 8.974], [6.132, 10.405, 5.478], [3.072, 6.178, 5.236], [7.66, 5.08, 12.223], [4.128, 8.732, 5.706], [7.008, 7.414, 7.256], [8.808, 6.131, 5.731], [6.715, 4.896, 8.02], [2.352, 7.602, 7.302], [0.009, 8.518, 13.068], [8.712, 0.802, 5.08], [2.61, 9.005, 11.314], [2.51, 1.845, 7.391], [9.108, 0.968, 9.613], [8.876, 8.458, 17.179], [10.252, 5.727, 11.835], [8.189, 1.866, 23.774], [2.648, 7.091, 19.683], [7.956, 0.23, 19.732], [1.689, 5.288, 19.757], [6.725, 2.16, 16.93], [8.159, 3.616, 21.82], [3.616, 3.096, 14.665], [4.364, 1.644, 16.402], [0.505, 8.852, 23.848], [6.433, 10.183, 18.489], [6.533, 7.232, 17.663], [4.161, 5.446, 20.079], [4.314, 5.354, 22.304], [8.193, 8.858, 23.784], [8.156, 10.605, 21.828], [9.047, 0.358, 18.037], [5.434, 3.607, 22.008], [2.944, 1.858, 23.786], [8.162, 7.116, 21.819], [1.577, 2.878, 18.71], [0.189, 7.11, 22.019], [3.027, 3.725, 19.756], [6.678, 4.847, 19.043], [9.448, 5.128, 20.136], [2.945, 8.849, 23.774], [6.903, 7.107, 23.401], [9.346, 1.848, 20.188], [9.569, 5.362, 22.306], [5.399, 9.431, 16.005], [3.872, 7.12, 17.999], [6.898, 3.611, 23.4], [2.91, 7.087, 21.826], [5.223, 5.494, 17.98], [2.788, 10.384, 19.798], [9.569, 8.857, 22.317], [2.904, 10.611, 21.83], [2.905, 3.598, 21.821], [2.943, 5.345, 23.78], [9.57, 1.859, 22.313], [0.503, 1.86, 23.843], [0.5, 5.36, 23.838], [6.901, 10.609, 23.408], [5.063, 8.831, 17.807], [4.215, 3.621, 18.082], [0.182, 3.609, 22.022], [1.654, 10.605, 23.418], [5.754, 8.855, 23.832], [0.183, 10.607, 22.034], [5.234, 1.621, 18.244], [8.028, 3.691, 19.719], [5.748, 5.358, 23.83], [6.785, 1.983, 19.668], [8.19, 5.366, 23.771], [0.126, 5.291, 18.441], [5.606, 3.052, 15.31], [8.957, 5.881, 17.12], [3.869, 10.458, 18.137], [1.653, 7.101, 23.411], [0.016, 9.04, 18.5], [4.109, 8.777, 20.118], [4.313, 1.859, 22.31], [0.149, 1.843, 16.344], [5.751, 1.864, 23.833], [5.603, 5.053, 16.073], [9.244, 9.137, 20.073], [4.321, 8.853, 22.308], [-0.128, 1.876, 18.41], [5.429, 10.608, 22.024], [1.092, 0.318, 18.812], [1.653, 3.605, 23.409], [5.435, 7.104, 22.01], [3.913, 1.792, 20.09], [9.586, 4.224, 15.666], [0.751, 9.491, 16.515], [2.367, 2.778, 16.311], [6.561, 5.804, 14.023], [0.983, 4.528, 16.764], [2.006, 6.748, 12.808], [7.821, 7.256, 15.246], [7.689, 3.838, 14.692], [9.257, 3.543, 18.055], [4.03, 0.163, 14.46], [6.176, 1.386, 14.228], [1.558, 8.76, 19.973], [9.627, 10.434, 14.876], [10.091, 8.061, 15.064], [3.438, 3.291, 12.458], [3.148, 0.873, 12.412], [7.313, 2.837, 12.569], [7.498, 0.176, 15.962], [0.799, 7.168, 18.254], [1.953, 0.781, 15.053]]}, "run_times": ["melt and quench of 2 cells with the learned potential PET-MAD, 64 runs (164 atoms): 2,254 to 5,238 s each on 4 vCPUs (AMD EPYC, Intel Xeon).", "r²SCAN relaxation, 128 runs (164 atoms): 128 to 759 s each on 16 vCPUs (AMD EPYC, Intel Xeon).", "HSE06 single point, 4 runs (164 atoms): 476 to 512 s each on 16 vCPUs (AMD EPYC)."]}